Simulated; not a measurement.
{"formula": "TiSnO4", "space_group": "Cm", "property": "effective masses", "method": {"name": "r²SCAN without spin–orbit coupling or phonons, as the bare bands' conductivity masses, averaged over each edge's carriers at 300 K", "program": "The DFT code and BoltzTraP2 26.3.1", "known_error": "In our tests against HSE06 with spin–orbit coupling, r²SCAN's mean masses were 8% off for the electrons of 12 semiconductors and 13% off for the holes of nine, which were mostly too light."}, "notes": ["A carrier's mass is the harmonic mean over directions.", "The distance to the next band is the least at one k-point, among the states within 0.1 eV of the edge.", "The remaining notes are on the crystal's structure and ground state.", "The gap in r²SCAN is typically 20 to 30% too narrow, by our tests."], "structure": {"cell": {"a": 9.078, "b": 6.603, "c": 7.346, "beta": 112.33}, "sites": [["Ti", "2a", 0, 0, 0], ["Ti", "2a", 0.02, 0, 0.5073], ["Ti", "2a", 0.3414, 0, 0.8175], ["Sn", "2a", 0.343, 0, 0.317], ["Sn", "2a", 0.6761, 0, 0.1499], ["Sn", "2a", 0.6811, 0, 0.6532], ["O", "2a", 0.1153, 0, 0.7772], ["O", "2a", 0.2446, 0, 0.5303], ["O", "2a", 0.4383, 0, 0.1052], ["O", "2a", 0.5667, 0, 0.8463], ["O", "2a", 0.7909, 0, 0.4534], ["O", "2a", 0.9136, 0, 0.1893], ["O", "4b", 0.0144, 0.297, 0.4802], ["O", "4b", 0.1692, 0.1922, 0.1442], ["O", "4b", 0.351, 0.3019, 0.829]], "relaxed_in": "r²SCAN", "starting_structure": "a calculated one from the Materials Project"}, "values": {"electron_mass_mₑ": 1.5, "electron_masses_by_direction_mₑ": {"at 27° from the normal to the bc plane": 1.1, "at 27° from c": 1.7, "along b": 2.0}, "electron_density_of_states_mass_mₑ": 1.4, "effective_density_of_conduction_states_at_300_K_per_cm3": 4.3e+19, "conduction_bottom_at": "Γ", "distance_to_the_next_conduction_band_eV": 0.47, "hole_mass_mₑ": 1.7, "hole_masses_by_direction_mₑ": {"along b": 1.6, "at 17° from c": 1.6, "at 17° from the normal to the bc plane": 2.1}, "hole_density_of_states_mass_mₑ": 1.7, "effective_density_of_valence_states_at_300_K_per_cm3": 5.5e+19, "valence_top_at": "Γ", "distance_to_the_next_valence_band_eV": 0.45}, "ground_state": {"method": "r²SCAN", "program": "dft", "energy_above_hull_meV_per_atom": 34, "magnetic_order": "none"}, "notes_on_the_results": {"notes": ["The remaining notes are on the crystal's structure and ground state.", "Another structure of this formula, one from the Materials Project in space group Cmmm, lies 9 meV per atom below the crystal."]}, "run_times": {"this_property": ["r²SCAN single point with band energies, 4 runs (18 atoms, 48 k-points): from 9 s (bands at 86 k-points) to 22 s (bands at 320 k-points) on 16 vCPUs (AMD EPYC), summing to 66 s.", "r²SCAN single point with band energies (18 atoms, 48 k-points, bands at 26 k-points): 13 s on 4 vCPUs (AMD EPYC).", "BoltzTraP2, band interpolation and Boltzmann transport (18 atoms, 4 bands, 267 irreducible k-points): 6 s on 4 vCPUs (Intel Xeon).", "Together these used 19 vCPU-minutes."]}}